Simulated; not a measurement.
{"formula": "CaGa4", "space_group": "C2/m", "property": "Seebeck coefficient against doping and temperature", "of": {"carriers": "holes"}, "method": {"name": "Boltzmann equation at a constant relaxation time, on r²SCAN's bands with spin–orbit coupling", "program": "The DFT code and BoltzTraP2 26.3.1", "known_error": "In our tests on six undoped semimetals at 300 K, it had the wrong sign in four, and missed the measured coefficients by 9 to 177 μV/K. In later tests with the DFT code on ScAs and WSi₂, whose bands overlap by over 1 eV, it had the right signs, and missed their small coefficients by up to 7 μV/K. Our only test on a doped crystal whose bands overlap by over 0.1 eV in r²SCAN was Cu₃SbSe₄, which is really a semiconductor, and there it missed measured coefficients by up to 340 μV/K."}, "notes": ["Each mass is that of one parabolic band with as many holes and the same conductivity or Seebeck coefficient. Those are of the holes alone, and count the undoped crystal's own among them.", "The values without an axis are for grains of all orientations side by side. In so low a symmetry the axes are the conductivity's principal ones, which are found anew at each doping and temperature.", "While one sign of carrier conducts, the coefficient depends on how the relaxation time changes with energy, and not on its length. The second set of values has scattering in proportion to the density of states, which in doped crystals missed measurements by more, nearly always falling short, and sometimes had the wrong sign. Among undoped semimetals it had the measured sign in CoSi, NbP, NbAs, TaAs and ScAs, but on r²SCAN's bands not in Fe₂VAl.", "Doping only moves the Fermi level in the static crystal's bands, which is crude at 10²¹ per cm³. Phonon drag and polarons are left out, and whether the crystal can be so doped or so heated isn't calculated."], "caution": "Some of these results are doubtful; see the notes after them.", "structure": {"cell": {"a": 6.146, "b": 6.092, "c": 6.07, "beta": 119.13}, "sites": [["Ca", "2a", 0, 0, 0], ["Ga", "4h", 0, 0.2313, 0.5], ["Ga", "4i", 0.4049, 0, 0.7689]], "relaxed_in": "r²SCAN", "starting_structure": "a calculated one from the Materials Project"}, "values": {"seebeck_coefficient_microvolt_per_K": null}, "ground_state": {"method": "r²SCAN", "program": "dft", "energy_above_hull_meV_per_atom": 0, "magnetic_order": "none"}, "notes_on_the_results": {"notes": ["The interpolation misses further points by about 36 meV, which is more than our check allows. So the figures are only a guide, and aren't counted as this crystal's values.", "The undoped crystal's own electrons and holes change the coefficient by 10 μV/K or more up to 10²¹ per cm³ at 300 K, up to 10²¹ at 600 K and up to 10²¹ at 900 K, and the second set's often at heavier doping and lower temperature too. Those values, of which some even have their sign reversed, hang on the overlap, and on giving electrons and holes the same relaxation time. r²SCAN can close a real gap.", "The bands have an overlap of 1.18 eV, against an overlap of 1.12 eV without spin–orbit coupling. A narrow gap or an overlap can change much with the method, and these results with it.", "Within 0.3 eV of their top, the valence bands have maxima at a point near k = (0, 0.19, 0.5) (2 valleys), at a point near k = (0.17, 0, 0.33) (2 valleys, 0.11 eV lower), at a point near k = (0.19, 0, −0.57) (2 valleys, 0.12 eV lower) and at a point near k = (0, 0, 0.26) (2 valleys, 0.15 eV lower). Here k is in the reciprocal axes of the conventional cell. Valleys with a barrier of under 15 meV between them count as one.", "BoltzTraP2 interpolated the bands from 646 k-points that symmetry leaves distinct, and misses further points in and around the overlap by about 36 meV.", "If the real crystal has a gap, even HSE06 may leave it too narrow or closed, since the structure was relaxed without one, which can move the bonds that set it.", "The undoped values hang on the overlap, and the coefficient above all on the assumption that electrons and holes have the same relaxation time.", "The highest power factor is sought among the dopings of 10¹⁷ to 10²¹ per cm³ that give the coefficient the carriers' own sign, and leave the Fermi level within 0.5 eV of the overlap. At 300, 600 and 900 K it is still rising at one of those limits. At 300, 600 and 900 K its coefficient is under 100 μV/K in size, so the carriers' own conduction of heat would leave a poor thermoelectric."]}, "run_times": {"this_property": ["r²SCAN+SOC single point with band energies, 3 runs (5 atoms, 512 k-points): from 17 s (bands at 113 k-points) to 26 s (bands at 298 k-points) on 16 vCPUs (AMD EPYC), summing to 64 s.", "BoltzTraP2, band interpolation and Boltzmann transport (5 atoms, 7 bands, 646 irreducible k-points): 13 s on 4 vCPUs (Intel Xeon).", "BoltzTraP2, band interpolation and search for valleys (5 atoms, 7 bands, 646 irreducible k-points): 8 s on 4 vCPUs (Intel Xeon).", "Together these used 18 vCPU-minutes."]}}